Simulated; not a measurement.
{"formula": "Mo0.85Pt0.15S2", "space_group": "R3m", "property": "random alloy", "of": {"alloy": "Mo1-xPtxS2", "x": 0.15}, "method": {"name": "r²SCAN+rVV10 on a special quasirandom cell of 60 atoms, at 0 K and without the entropy of mixing; the gap is HSE06's without spin–orbit coupling, from that cell's highest filled level to its lowest empty one", "program": "The DFT code, and icet 4.0 for the arrangement", "known_error": "We have no test on such magnets, and in our tests on 44 magnetic insulators of 3d metals HSE06 missed the measured gap by 0.7 eV on average."}, "notes": ["The gap is that of one small arrangement, whose outermost levels may lie on a few atoms, so it can differ in a larger cell.", "In our tests two codes' mixing energies differed by up to 1.3 meV per atom, which here would be 0.03 eV in the interaction parameter.", "Without a U, r²SCAN's gap in a compound with moments on an open d shell can be several times too narrow, or missing.", "HSE06 can hold up the moments of an open d shell, and open a false gap in a compound that is really a metal, or make a real gap far too wide.", "Spin–orbit coupling is left out, which may narrow the gap.", "The cell holds only 3 Pt atoms, so it is a rough stand-in for a random alloy.", "The distances are means over each shared site's 6 nearest atoms.", "The formation energy is relative to bcc Mo, fcc Pt and orthorhombic S₈."], "caution": "Some of these results are doubtful; see the notes after them.", "values": {"band_gap_eV": 0.68, "mixing_energy_meV_per_atom": 34.9, "interaction_parameter_eV_per_shared_site": 0.821, "formation_energy_eV_per_atom": -0.784, "net_spin_moment_μB_per_atom": 0.03, "mean_sizes_of_spin_moments_in_atomic_spheres_μB": {"Mo": 0.1}, "density_g_per_cm3": 5.22, "volume_Å3_per_atom": 18.56, "volume_above_vegards_law_percent": 2.8, "mean_nearest_neighbour_distances_Å": {"Mo–S": 2.41, "Pt–S": 2.54}}, "structure": {"cell": {"a": 3.228, "c": 18.511}, "sites": [[{"Mo": 0.85, "Pt": 0.15}, "3a", 0, 0, 0], ["S", "3a", 0, 0, 0.2499], ["S", "3a", 0, 0, 0.4162]], "relaxed_in": "r²SCAN+rVV10", "starting_structure": "one between the relaxed MoS2 and PtS2, both begun in the structure of MoS2, which is a measured one from the Crystallography Open Database"}, "ground_state": {"method": "r²SCAN+rVV10", "program": "dft", "energy_above_hull_meV_per_atom": 125}, "notes_on_the_results": {"notes": ["PtS2 keeps this space group, but differs much from MoS2 in its atoms' places or its cell's shape, and the mixing energy and Vegard's law are taken from that form.", "Among measured and predicted phases the hull is of MoS2 (P6_3/mmc) and PtS2 (P-3m1), and lies 90 meV per atom below those end members.", "Neither end member was found to have moments, and the cell was started with parallel spins on Pt. Another cell, which was started without spin, gave a mixing energy of 36.8 meV per atom, at x = 0.15. No other start was tried, so a lower state may exist.", "The structure is the supercell's average, in MoS2's symmetry, and the atoms lie up to 0.74 Å from its sites. A learned potential took the relaxation's first steps, and DFT finished it."]}, "run_times": {"this_property": ["r²SCAN+rVV10 single point (3 atoms, 196 k-points, spin-polarised): 3 s on 4 vCPUs (AMD EPYC).", "r²SCAN+rVV10 relaxation, 2 runs (3 atoms): 4 s (196 k-points, 8 steps) and 4 s (722 k-points, 3 steps) on 4 vCPUs (AMD EPYC).", "r²SCAN+rVV10 single point with band energies, 2 runs (3 atoms, 196 k-points): 3 s (bands at 38 k-points) and 4 s (bands at 151 k-points) on 4 vCPUs (AMD EPYC).", "The learned potential PET-MAD, first guess at the structure, which DFT may not use (3 atoms): 13 s on 4 vCPUs (AMD EPYC).", "r²SCAN+rVV10 single point, 8 runs: from 7 s (3 atoms, 784 k-points, light settings) to 14 s (3 atoms, 700 k-points, spin-polarised, light settings) on 4 vCPUs (Intel Xeon), summing to 81 s.", "r²SCAN+rVV10 single point, 4 runs: from 10 s (6 atoms, 350 k-points, spin-polarised, light settings) to 13 min (60 atoms, 180 k-points, spin-polarised) on 16 vCPUs, summing to 16 min.", "r²SCAN+rVV10 relaxation, 4 runs (3 atoms): from 10 s (864 k-points, 2 steps) to 18 s (864 k-points, 9 steps) on 4 vCPUs (Intel Xeon), summing to 49 s.", "r²SCAN+rVV10 relaxation, 3 runs: from 18 s (3 atoms, 4,000 k-points, 6 steps) to 5.1 min (60 atoms, 36 k-points, spin-polarised, 6 steps) on 16 vCPUs, summing to 8.7 min.", "r²SCAN+rVV10 single point with band energies (3 atoms, 864 k-points, bands at 396 k-points): 11 s on 4 vCPUs (Intel Xeon).", "r²SCAN+rVV10 single point with band energies, 3 runs (60 atoms, 180 k-points, spin-polarised): from 7.9 min (bands at 107 k-points) to 27 min (bands at 60 k-points) on 16 vCPUs, summing to 48 min.", "The learned potential PET-OMat, relaxations of the shaken end members, with the choice of their supercell (60 atoms): 2.8 min on 4 vCPUs (AMD EPYC).", "icet and the learned potential PET-OMat, search for a special quasirandom structure, and its relaxation to start DFT from (60 atoms): 68 s on 4 vCPUs (AMD EPYC).", "r²SCAN+rVV10 relaxation, unconverged, 3 runs (60 atoms, 36 k-points, 6 steps): from 7.1 min to 12 min (spin-polarised) on 16 vCPUs (Intel Xeon), summing to 26 min.", "HSE06 single point with band energies, 3 runs (60 atoms, 8 k-points, spin-polarised): from 5.8 min (bands at 2 k-points) to 9.2 min (bands at 7 k-points) on 32 vCPUs (Intel Xeon), summing to 24 min.", "PBEsol+U single point, 8 runs (60 atoms, 4 k-points, spin-polarised): 16 to 40 s each on 16 vCPUs, summing to 4.2 min.", "PBEsol+U search for the lowest filling of the orbitals (60 atoms, 4 k-points, spin-polarised, light settings): 2.9 min on 16 vCPUs (AMD EPYC).", "Together these used 41 vCPU-hours.", "Its runs, timed or not, include those on its pure end members."]}}